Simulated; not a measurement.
{"formula": "PtIn4", "space_group": "I4/mmm", "property": "electric field gradients and quadrupole couplings", "method": {"name": "r²SCAN", "program": "dft", "known_error": "These runs use's own PAW data, which differ from the ground state's."}, "notes": ["The gradients are for atoms at rest. Vzz is the tensor's principal value of largest size. A coupling is the size of eQVzz/h, for the isotope's tabulated quadrupole moment Q (Stone, IAEA, INDC(NDS)-0833, 2021).", "Spin–orbit coupling is left out, which can move the gradients at and beside Pt and In. In our tests it moved some heavy elements' by next to nothing, and Bi's in Bi₂Se₃ by over half.", "We haven't compared a gradient at Pt with measurement, so the known error doesn't cover it."], "caution": "Some of these results are doubtful; see the notes after them.", "values": {"sites": {"Pt": {"Vzz_1e21_V_per_m2": -1.21, "asymmetry": 0.0, "Vzz_axis": "along c"}, "In": {"Vzz_1e21_V_per_m2": 14.5, "asymmetry": 0.13, "isotope": "115In", "quadrupole_coupling_size_MHz": 271, "highest_NQR_line_MHz": 45.2}}}, "structure": {"cell": {"a": 4.463, "c": 12.372}, "sites": [["Pt", "2a", 0, 0, 0], ["In", "8g", 0, 0.5, 0.1318]], "relaxed_in": "r²SCAN", "starting_structure": "a calculated one from the Alexandria database"}, "ground_state": {"method": "r²SCAN", "program": "dft", "energy_above_hull_meV_per_atom": 44, "magnetic_order": "none"}, "notes_on_the_results": {"notes": ["At Pt, a coarser mesh of k-points changes the gradient by 11%.", "By Löwdin's projections in the DFT code, Pt's d orbitals hold 9.09 electrons, and dxy + dx²−y² − (dxz + dyz)/2 − dz² is +0.02, with z along the axis of Vzz. These counts move charge from anions to cations, so they compare only between sites with like neighbours, and to about 0.03 electron. A positive imbalance makes Vzz more positive, but uneven p orbitals, which aren't counted, often outweigh it.", "The gradient at Pt is what is left of large parts that cancel.", "At In, a coarser mesh of k-points may change the gradient by up to a quarter, or by 0.04 × 10²¹ V/m² where it is small.", "The remaining notes are on the crystal's structure and ground state.", "The crystal's relaxation began in space group Ccce with 10 atoms in the primitive cell, and ended within 0.03 Å of the higher symmetry of space group I4/mmm.", "The crystal lies 44 meV per atom above another structure of this formula, one from our own calculations in space group R-3m."]}, "run_times": {"this_property": ["r²SCAN single point with electric field gradients (5 atoms, 3,200 k-points): 60 s on 4 vCPUs (Intel Xeon).", "r²SCAN single point with electric field gradients on a coarser k-mesh as a check (5 atoms, 1,600 k-points): 16 s on 4 vCPUs (Intel Xeon).", "r²SCAN single point (5 atoms, 800 k-points): 10 s on 4 vCPUs (Intel Xeon).", "Together these used 5.7 vCPU-minutes."]}}